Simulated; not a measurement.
{"film": "amorphous Ga–Zn oxide (Ga:Zn = 5:1)", "defect": "one H in an oxygen vacancy", "method": "Plane-wave PAW DFT in VASP 6.6.1, with the potentials In_d, Ga_d_GW, Zn, O and H, at 450 eV, in a periodic amorphous cell of about 72 metal atoms, made self-consistent at the one k-point (¼, ¼, ¼). Each run begins with a rough one in PBEsol, which in a charged cell gives a BRMIX warning, as it starts from neutral atoms. Every run is a single point at a structure that r²SCAN relaxed in our DFT code, in a cell that a learned potential had quenched. A defect's structure is a minimum from a search about one site. It needn't be the lowest there, nor its charge the stable one. The cell has one defect for about 100 O, and a uniform background cancels any charge. Its O are matched to the perfect film's by the least movement, which also names any vacant site, and a distance from the defect is from the nearest of that site and its H. r²SCAN and LAK are meta-GGAs, and HSE06 is a screened hybrid. A hyperfine coupling, as ESR or ENDOR sees it, is between the cell's one unpaired electron and a nucleus, with the atoms at rest, scalar relativity and no spin–orbit coupling. It has an isotropic (Fermi contact) part and a dipolar one, and its principal values include both. The core's polarisation is included for O, and left out for the metals. The nuclear g-factors are 5.586 for ¹H, −0.758 for ¹⁷O, 1.231 for ¹¹⁵In, 1.344 for ⁶⁹Ga and 0.350 for ⁶⁷Zn, from PySCF's table. An atom's spin is that within its own sphere, so the atoms' spins add up to less than one, and H's small sphere holds only about 37% of a neutral H atom's. The spread is the share of the atoms over which the spin lies, by the participation ratio of their spins' sizes. The pattern's standard deviation is that in field of all the ESR lines together, resolved splittings included, from the couplings of all the cell's In, Ga and H, taken as those isotopes, over all directions, at a g of 2 and in a much greater field. It isn't one line's width, and where one nucleus gives most of it, ESR may see separate lines. In, Ga and Zn count as bonded to O within 2.65, 2.35 and 2.5 Å, and to H within 2.45, 2.2 and 2.25, and H to O within 1.3.", "film's_making": "The film is modelled by 8 cubic, periodic and stoichiometric cells of 174 atoms, with no surface and no hydrogen of their own. A learned potential cooled each from a melt, at 10 K/ps from 1,900 to 700 K, at no pressure. r²SCAN relaxed the cells to zero pressure, though a cube keeps a shear stress of about 1 GPa, and aged them: it put a vacancy (neutral, and +2) or a proton at each O, or a hydride beside each metal atom, relaxed, undid that and relaxed again, and kept any form that was over 0.04 eV lower with no O–O or metal–metal bond. A wider search can still find lower ones. A sputtered or ALD film isn't made so, and its structure may differ.", "known_errors": "Such a form is almost never the stable one, and many sites have none. Of about 2,100, 99% lay over the mean of the two neighbouring charges in HSE06, and a neutral H atom by 1.7 to 3.2 eV. In eight small radicals in r²SCAN, each element's largest principal values were on average within 3% of those of PySCF with all electrons. In another, whose spin lies in a p orbital of O, r²SCAN's isotropic part there was 50% too large, and HSE06's 4%. At a Zn with spin in its d shell, the core's term that is left out can exceed the isotropic coupling. In six defects' cells in r²SCAN, four k-points moved the largest isotropic coupling by at most 3%, though in three the gap closed, so a larger cell, which wasn't tried, might not hold the electron so. LAK's and HSE06's values are at r²SCAN's structure, and would differ at their own. No second code has repeated a film.", "lab_check": "Against the largest principal values at ten nuclei, of interstitial Zn in ZnSe, H in CaF₂, muonium in MgO and the radicals ZnH, GaO and InO, HSE06's median miss was 5%, with eight within 30%, which passes our bars of 15% and three quarters. r²SCAN's was 5%, and LAK's 6%. But the only Ga and In among them, in GaO and InO, were 46 and 68% too small in HSE06, 30 and 44% in r²SCAN, and 10 and 12% in LAK. We found no measured coupling of a vacancy, or in a film.", "series": "Hyperfine couplings: single H atoms in oxygen vacancies in amorphous Ga–Zn oxide (Ga:Zn = 5:1)", "cell": {"name": "cell 7, site 72", "atoms_with_no_defect": "Ga60 Zn12 O102", "side_Å": 12.86, "film's_density_g/cm³": 5.2}, "charge": "0", "hydrogen_is": "H on metal", "metals_about_the_vacant_site_in_the_perfect_film": "Ga3", "atoms_within_4_Å_of_the_defect_or_described_below,_by_their_numbers_in_this_cell,_xyz_in_Å": "the vacant site: -0.16 0.00 0.86; H 173: 0.00 0.00 0.00; Ga 28: -1.23 0.94 -0.38; O 74: 0.61 -0.81 2.13; Ga 14: 1.65 0.05 0.87; Ga 39: -0.97 -1.73 2.10; O 167: -1.67 1.74 1.27; O 140: 0.34 -0.64 -2.36; O 161: -2.53 -0.95 1.55; O 171: 2.44 -1.10 -0.32; O 163: 1.98 1.80 0.39; O 99: -0.51 2.29 -1.41; O 84: -2.47 -0.08 -1.27; Ga 41: 1.39 -2.02 -1.56; Ga 0: -0.67 2.12 2.79; O 134: -0.23 -2.72 -1.06; O 138: 0.94 1.47 3.33; Zn 62: -1.53 -1.48 -2.25; Ga 17: 1.00 2.96 -0.66; Ga 23: -3.09 0.71 2.25; Ga 37: 0.76 -0.29 4.04; O 127: -0.95 -1.52 3.97; O 153: -2.04 1.15 3.77; O 149: -0.69 -3.50 1.86; Ga 43: 1.02 0.22 -3.80; Ga 48: 3.75 -0.13 2.89; Zn 64: -6.12 0.44 2.20; O 89: 4.92 0.65 1.68; O 104: 2.33 -1.12 4.37", "electrons": "one more than O²⁻, OH⁻, H⁻ and H₂ need", "energy_over_the_mean_of_the_two_neighbouring_charges'_forms_in_HSE06_in_dft,_which_is_positive_if_this_form_is_never_the_stable_one_eV": 1.37, "spin's_spread": {"r²SCAN": 0.043, "LAK": 0.043, "HSE06": 0.038}, "atom_with_the_most_spin_in_its_sphere": {"r²SCAN": "Ga 48", "LAK": "Ga 48", "HSE06": "Ga 48"}, "nuclei,_which_are_any_H_and_the_atoms_with_the_most_spin_or_contact_density": [{"nucleus": "¹H of atom 173", "neighbours_(and_how_many_O_each_metal_has)": "Ga at 1.59 Å (3 O), Ga at 1.86 Å (3 O); nearest O at 2.35 and 2.47 Å", "spin_in_s,_p_and_d": {"r²SCAN": "0.000 0.000 0.000", "LAK": "0.000 0.000 0.000", "HSE06": "0.000 0.000 0.000"}, "isotropic_coupling_MHz": {"r²SCAN": -1.1, "LAK": -1.8, "HSE06": -1.1}, "principal_values_MHz": {"r²SCAN": [1.5, -2.2, -2.7], "LAK": [0.9, -2.9, -3.4], "HSE06": [1.7, -2.2, -2.7]}}, {"nucleus": "⁶⁹Ga of atom 48", "neighbours": "O at 1.85, 1.88, 1.90 and 2.28 Å; nearest metal Ga at 2.91 Å", "from_the_defect_Å": 4.4, "in_the_perfect_film": "O at 1.79, 1.83, 1.86 and 1.86 Å; nearest metal Zn at 3.00 Å", "moved_from_there_Å": 0.18, "spin_in_s,_p_and_d": {"r²SCAN": "0.084 0.093 0.014", "LAK": "0.087 0.093 0.013", "HSE06": "0.089 0.098 0.015"}, "isotropic_coupling_MHz": {"r²SCAN": 1632, "LAK": 1669, "HSE06": 1684}, "principal_values_MHz": {"r²SCAN": [1569, 1571, 1756], "LAK": [1601, 1602, 1802], "HSE06": [1618, 1619, 1815]}}, {"nucleus": "⁶⁹Ga of atom 14", "neighbours": "O at 1.83, 1.84 and 1.85 Å; H at 1.86 Å; nearest metal Ga at 2.92 Å", "from_the_defect_Å": 1.81, "in_the_perfect_film": "O at 1.81, 1.83, 1.84 and 1.86 Å; nearest metal Ga at 3.14 Å", "moved_from_there_Å": 0.13, "spin_in_s,_p_and_d": {"r²SCAN": "0.032 0.053 0.016", "LAK": "0.030 0.051 0.017", "HSE06": "0.033 0.056 0.018"}, "isotropic_coupling_MHz": {"r²SCAN": 610, "LAK": 567, "HSE06": 604}, "principal_values_MHz": {"r²SCAN": [568, 572, 689], "LAK": [523, 527, 652], "HSE06": [561, 564, 687]}}, {"nucleus": "¹⁷O of atom 89", "neighbours_(and_how_many_O_each_metal_has)": "Ga at 1.85 Å (4 O), Zn at 1.88 Å (4 O), Zn at 1.91 Å (5 O)", "from_the_defect_Å": 5.19, "in_the_perfect_film": "Ga at 1.79 Å (4 O), Zn at 1.91 Å (5 O), Zn at 1.91 Å (4 O)", "moved_from_there_Å": 0.09, "spin_in_s,_p_and_d": {"r²SCAN": "0.008 0.074 0.000", "LAK": "0.009 0.077 0.000", "HSE06": "0.009 0.072 0.000"}, "isotropic_coupling_MHz": {"r²SCAN": -76, "LAK": -77, "HSE06": -74}, "principal_values_MHz": {"r²SCAN": [-60, -61, -105], "LAK": [-63, -63, -106], "HSE06": [-59, -60, -104]}}, {"nucleus": "¹⁷O of atom 104", "neighbours_(and_how_many_O_each_metal_has)": "Ga at 1.81 Å (5 O), Ga at 1.81 Å (4 O), Ga at 2.28 Å (4 O)", "from_the_defect_Å": 4.45, "in_the_perfect_film": "Ga at 1.83 Å (4 O), Ga at 1.94 Å (5 O), Ga at 2.08 Å (5 O)", "moved_from_there_Å": 1.13, "spin_in_s,_p_and_d": {"r²SCAN": "0.004 0.040 0.000", "LAK": "0.004 0.040 0.000", "HSE06": "0.004 0.039 0.000"}, "isotropic_coupling_MHz": {"r²SCAN": -39.2, "LAK": -40.1, "HSE06": -37.5}, "principal_values_MHz": {"r²SCAN": [-30.9, -31.0, -55.6], "LAK": [-32.1, -32.4, -55.9], "HSE06": [-29.3, -29.4, -53.8]}}, {"nucleus": "⁶⁷Zn of atom 64", "neighbours": "O at 1.91, 2.00, 2.06, 2.16 and 2.34 Å; nearest metal Ga at 2.81 Å", "from_the_defect_Å": 6.13, "in_the_perfect_film": "O at 1.91, 1.99, 2.07, 2.15 and 2.23 Å; nearest metal Ga at 2.79 Å", "moved_from_there_Å": 0.04, "spin_in_s,_p_and_d": {"r²SCAN": "0.008 0.004 0.003", "LAK": "0.008 0.004 0.002", "HSE06": "0.007 0.004 0.002"}, "isotropic_coupling_MHz": {"r²SCAN": 36.2, "LAK": 33.9, "HSE06": 30.8}, "principal_values_MHz": {"r²SCAN": [34.8, 35.8, 38.2], "LAK": [32.6, 33.4, 35.8], "HSE06": [29.6, 30.2, 32.6]}}, {"nucleus": "⁶⁹Ga of atom 39", "neighbours": "O at 1.81, 1.82, 1.83 and 1.88 Å; nearest metal Ga at 2.97 Å", "from_the_defect_Å": 2.27, "in_the_perfect_film": "O at 1.87, 1.88, 1.93, 1.98 and 2.04 Å; nearest metal Ga at 2.98 Å", "moved_from_there_Å": 0.47, "spin_in_s,_p_and_d": {"r²SCAN": "0.006 0.005 0.001", "LAK": "0.006 0.006 0.001", "HSE06": "0.005 0.005 0.001"}, "isotropic_coupling_MHz": {"r²SCAN": 118, "LAK": 111, "HSE06": 105}, "principal_values_MHz": {"r²SCAN": [114, 115, 126], "LAK": [107, 107, 119], "HSE06": [101, 101, 113]}}], "ESR_pattern's_standard_deviation_mT": {"whole": {"r²SCAN": 70.1, "LAK": 70.9, "HSE06": 71.9}, "without_the_nucleus_that_adds_most": {"r²SCAN": 25.6, "LAK": 23.8, "HSE06": 25.1}}, "run_times": ["r²SCAN single point with spin, and hyperfine couplings, in VASP (174 atoms): 1,718 s on 16 vCPUs (AMD EPYC).", "LAK single point with spin, and hyperfine couplings, in VASP (174 atoms): 1,544 s on 16 vCPUs (Intel Xeon).", "HSE06 single point with spin, and hyperfine couplings, in VASP (174 atoms): 3,466 s on 32 vCPUs (Intel Xeon)."]}